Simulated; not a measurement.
{"property": "segregation of a dopant, solute or vacancy to a planar fault", "host": "Ru", "host_structure": "fcc", "fault": "intrinsic stacking fault on (1 1 1)", "guest": "Be on a site of Ru", "series": ["Guests on sites of Ru at the intrinsic stacking fault on (1 1 1) in fcc Ru"], "definition": "A segregation energy is that of the cell with the guest at a site, less that with it at the reference, 12.0 Å from the fault's middle. A negative one means that the fault binds the guest.", "method": "r²SCAN in VASP 6.6.1, with plane waves and PAW, in a fixed periodic cell of 132 sites, in which the faults lie 24 Å apart and the guest 9.3 Å from its images. The learned potential PET-MAD, which knows no charge, relaxed 15 starts, with the guest or its neighbours pushed off each site. r²SCAN relaxed every atom, from each ideal site, with no shake to break a start's symmetry. It took the PAW files Ru and Be, and our own optimiser moved the atoms. Any Bader charges are critic2's, on VASP's grid, and any moments are within the PAW spheres. The plane waves had a cutoff of 350 eV, with Gaussian smearing of 0.2 eV, and energies are taken to zero width. It was relaxed on 4×4×1 k-points, and its energy is on 7×7×2. Each final structure was run with and without spin, on the coarser mesh, and the lower state kept. PBEsol and RPBE repeated the main sites as single points on r²SCAN's structures, at 350 and 350 eV. The structures were scaled by 0.993 for PBEsol and 1.009 for RPBE, which brings the pure host to that functional's own volume. There is no spin–orbit coupling, and no vibration or temperature. Neighbours are listed out to 3.27 Å, or to 1.22 times the nearest one's distance if that is more. The clean fault's and the perfect crystal's values are from smaller cells, with their own meshes and cutoffs.", "known_errors": "No segregation energy has been checked directly. The changes that they imply in an intrinsic fault's energy missed their check against four measured alloys of Cu and Ag, with 5 to 10% of solute: all fell, as measured, but the median error was 75% (8 mJ/m²), and the three of Cu fell too far. Wider or longer cells, or denser k-meshes, moved the energies of ten substitutional solutes in nonmagnetic elemental metals by 0.005 eV (5%) on average, and at most by 0.02. Larger cells weren't tried in compounds. A search with three times the starts and no symmetry changed one of 13 cases drawn at random, none of them an interstitial, by over 0.01 eV. That was Ni in TiN, by 0.06, which can leave its site in several directions. A metal's expansion is an estimate, corrected by the finer mesh's stress and a guessed stiffness, and can differ by 0.05 Å from its relaxed structure's. Any checks and tests that are quoted were made in another program, our DFT code, on like cells. On six nonmagnetic solutes in metals, the two programs' segregation energies differed on average by 0.005 eV (6%) in r²SCAN, and 0.006 (9%) in PBEsol and RPBE.", "segregation_energy_on_the_site_nearest_the_fault's_middle_eV": {"r2SCAN": 0.114, "PBEsol": 0.121, "RPBE": 0.106}, "agreement": "The methods agree on the sign. They span 0.015, or 13% of their mean size.", "lowest_site_near_the_fault": {"height_ang": -5.43, "segregation_energy_eV": {"r2SCAN": -0.065, "PBEsol": -0.066, "RPBE": -0.061}}, "sites": [{"height_ang": -1.05, "segregation_energy_eV": {"r2SCAN": 0.114, "PBEsol": 0.121, "RPBE": 0.106}, "r2SCAN": {"without_the_guest": {"stacking": "hexagonal", "neighbours_ang": "3 Ru at 2.614, 3 Ru at 2.658, 6 Ru at 2.677"}, "neighbours_ang": "3 Ru at 2.634, 3 Ru at 2.644, 6 Ru at 2.653", "move_off_the_site_ang": 0.04, "bader_charge_e": 1.4, "segregation_on_the_coarser_mesh_eV": 0.145}}, {"height_ang": -3.22, "segregation_energy_eV": {"r2SCAN": 0.027, "PBEsol": 0.029, "RPBE": 0.024}, "r2SCAN": {"without_the_guest": {"stacking": "cubic", "neighbours_ang": "3 Ru at 2.658, 6 Ru at 2.677, 3 Ru at 2.696"}, "neighbours_ang": "3 Ru at 2.654, 3 Ru at 2.663, 6 Ru at 2.684", "move_off_the_site_ang": 0.03, "bader_charge_e": 1.3, "segregation_on_the_coarser_mesh_eV": 0.083}}, {"height_ang": -5.43, "segregation_energy_eV": {"r2SCAN": -0.065, "PBEsol": -0.066, "RPBE": -0.061}, "r2SCAN": {"without_the_guest": {"stacking": "cubic", "neighbours_ang": "3 Ru at 2.666, 6 Ru at 2.677, 3 Ru at 2.696"}, "neighbours_ang": "3 Ru at 2.667, 6 Ru at 2.679, 3 Ru at 2.688", "move_off_the_site_ang": 0.01, "bader_charge_e": 1.3, "segregation_on_the_coarser_mesh_eV": -0.048}}, {"height_ang": -9.79, "segregation_energy_eV": {"r2SCAN": -0.02}, "r2SCAN": {"without_the_guest": {"stacking": "cubic", "neighbours_ang": "9 Ru at 2.676, 3 Ru at 2.682"}, "neighbours_ang": "6 Ru at 2.672, 6 Ru at 2.679", "move_off_the_site_ang": 0.0, "bader_charge_e": 1.3, "segregation_on_the_coarser_mesh_eV": -0.034}}, {"height_ang": -11.97, "role": "the reference", "stands_at_eV": 0.0, "r2SCAN": {"without_the_guest": {"stacking": "cubic", "neighbours_ang": "12 Ru at 2.676"}, "neighbours_ang": "6 Ru at 2.670, 6 Ru at 2.677", "move_off_the_site_ang": 0.0, "bader_charge_e": 1.3}}], "change_in_the_fault's_energy_for_each_percent_of_those_sites_mJ_per_m2": {"about": "It's an estimate for dilute guests spread at random, with no segregation. One part sums the energies on the 6 atomic planes of Ru nearest the fault, and is uncertain by about 3.1, from the reference alone. The other is from the fault's own stress, as each per cent changes the lattice by −0.071%, taken as alike along all axes.", "r2SCAN": 8.9, "its_parts": {"from_the_sites": 3.9, "from_the_lattice": 5.0}}, "relaxation_volume_at_the_reference_from_the_cell's_pressure_r2SCAN_ang3": -2.9, "clean_fault_r2SCAN": {"energy_mJ_per_m2": -605, "expansion_along_the_normal_ang": -0.1, "volume_for_each_site_ang3": 13.51}, "perfect_crystal_r2SCAN": {"space_group": "Fm-3m (225)", "unstrained_cell_to_which_the_indices_refer": {"a_ang": 3.786, "b_ang": 3.786, "c_ang": 3.786, "alpha": 90.0, "beta": 90.0, "gamma": 90.0}, "bulk_modulus_at_fixed_shape_and_sites_GPa": 333}, "structures_r2SCAN": {"about": "The atoms are those nearest the guest, in Å from it, with z along the fault's normal.", "cell_ang": [[8.031, -4.637, 0.0], [0.0, 9.273, 0.0], [0.0, 0.0, 23.945]], "at_a_height_of_-1.05_ang": ["Be 0.000 0.000 0.000", "Ru 1.312 0.758 2.154", "Ru 0.000 -1.515 2.154", "Ru -1.312 0.758 2.154", "Ru 1.345 0.777 -2.140", "Ru 0.000 -1.554 -2.140", "Ru -1.345 0.777 -2.140", "Ru 1.319 2.301 0.039", "Ru 2.652 -0.008 0.039", "Ru -1.333 -2.293 0.039", "Ru 1.333 -2.293 0.039", "Ru -2.652 -0.008 0.039", "Ru -1.319 2.301 0.039", "Ru -2.675 -1.544 -2.114", "Ru 2.675 -1.544 -2.114", "Ru 0.000 3.088 -2.114", "Ru -2.675 -1.544 2.143", "Ru 2.675 -1.544 2.143", "Ru 0.000 3.089 2.143", "Ru 0.000 0.000 4.288", "Ru -1.333 -0.770 -4.333", "Ru 0.000 1.539 -4.333", "Ru 1.333 -0.770 -4.333", "Ru 2.677 3.083 -2.117", "Ru 4.008 0.777 -2.117", "Ru -1.331 -3.860 -2.117", "Ru 1.331 -3.860 -2.117", "Ru -4.008 0.777 -2.117", "Ru -2.677 3.083 -2.117", "Ru 2.676 3.090 2.141"], "at_the_reference": ["Be 0.000 0.000 0.000", "Ru 1.339 0.773 -2.177", "Ru -1.339 -0.773 2.177", "Ru 1.339 -0.773 2.177", "Ru 0.000 -1.546 -2.177", "Ru 0.000 1.546 2.177", "Ru -1.339 0.773 -2.177", "Ru 1.338 2.318 0.000", "Ru 2.677 0.000 0.000", "Ru -1.338 -2.318 0.000", "Ru 1.338 -2.318 0.000", "Ru -2.677 0.000 0.000", "Ru -1.338 2.318 0.000", "Ru 2.669 1.541 2.175", "Ru -2.669 -1.541 -2.175", "Ru 0.000 -3.082 2.175", "Ru 2.669 -1.541 -2.175", "Ru -2.669 1.541 2.175", "Ru 0.000 3.082 -2.175", "Ru -4.012 -0.774 2.186", "Ru 2.676 3.087 -2.186", "Ru -2.676 -3.087 2.186", "Ru 4.012 0.774 -2.186", "Ru -1.336 -3.861 -2.186", "Ru 2.676 -3.087 2.186", "Ru 1.336 -3.861 -2.186", "Ru 4.012 -0.774 2.186", "Ru -4.012 0.774 -2.186", "Ru -1.336 3.861 2.186", "Ru -2.676 3.087 -2.186"]}, "run_times": ["r²SCAN relaxation of the perfect crystal, in VASP (1 atoms): 294 s on 16 vCPUs (AMD EPYC).", "r²SCAN relaxation of a fault, with single points of it and of the perfect crystal, in VASP (11 atoms): 1,839 s on 32 vCPUs (AMD EPYC).", "a search of a guest's sites and forms on the learned potential PET-MAD (132 atoms): 70 s on 16 vCPUs (AMD EPYC).", "r²SCAN runs of the wide cell without a guest, in VASP, 2 runs (132 atoms): 3,214 to 8,462 s each on 32 vCPUs (AMD EPYC).", "r²SCAN relaxation and single point of a guest at one site, in VASP, 5 runs (132 atoms): 4,629 to 8,669 s each on 32 vCPUs (AMD EPYC, Intel Xeon).", "PBEsol search for the perfect crystal's volume, in VASP (1 atoms): 49 s on 16 vCPUs (AMD EPYC).", "PBEsol single points on r²SCAN's structures, in VASP, 4 runs (132 atoms): 2,156 to 3,080 s each on 32 vCPUs (AMD EPYC).", "RPBE search for the perfect crystal's volume, in VASP (1 atoms): 65 s on 16 vCPUs (AMD EPYC).", "RPBE single points on r²SCAN's structures, in VASP, 4 runs (132 atoms): 2,676 to 3,237 s each on 32 vCPUs (AMD EPYC, Intel Xeon)."]}